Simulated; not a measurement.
{"formula": "UTcC2", "space_group": "Pnma", "property": "surface energy and work function", "of": {"face": "(0 0 1)", "termination": "C, with U at 1.10 Å beneath it as cut"}, "method": {"name": "r²SCAN on a slab", "program": "dft", "known_error": "In our r²SCAN tests on four faces of Fe and Ni, work functions were 0.25 to 1.0 eV too low, and Fe's mean surface energy matched measurement; other magnets' are untested."}, "notes": ["The slab was started in the crystal's magnetic order, and no other was tried at the face.", "Its f electrons can settle in other orbitals than the crystal's, which isn't checked directly. In our tests that moved a metal's surface energy by about 0.1 J/m², and made an oxide's far too high.", "The surface stress is rough: in our test on one face of a metal, it went from 0.8 to 1.9 N/m with the mesh and the thickness.", "The moments are sizes, for each element's outermost atoms, however deep those lie. Each is within a sphere whose radius is about 0.4 of its atom's shortest bond, so a change in that bond at the face changes the value by that alone.", "The cut parts a slightly buckled plane of atoms, and a face that ends in the whole plane can have very different values.", "The cut breaks 22.3 U–C (2.50 Å), 22.3 U–Tc (3.23 Å), 11.1 Tc–C (2.17 Å) and 11.1 U–U (3.68 Å) bonds per nm², for the two new faces together.", "The slab is bare and stoichiometric. A learned potential (PET-OMat) chose its cut and starting positions, from which r²SCAN relaxed it. A reconstruction may have been missed, and no other thickness was tried.", "The values leave out spin–orbit coupling.", "The remaining notes are on the crystal's structure and ground state.", "A partly filled 5f shell has several states in r²SCAN, and a calculation can end in one that is up to 0.1 eV per atom above the lowest, with another gap and another ranking of the magnetic orders. In our tests, r²SCAN's volumes for metals with moments on uranium ran from 4% too small to 7% too large. In our tests against measurement, r²SCAN bound uranium's carbides too weakly, by 0.05 to 0.3 eV per atom, and most where they have least carbon.", "DFT can miss strong correlation in the 5f bands of uranium, so the real states at the Fermi level may be quite different.", "r²SCAN can give a metal moments that are too large, or that the real one lacks, and can choose the wrong order."], "caution": "Some of these results are doubtful; see the notes after them.", "structure": {"cell": {"a": 5.631, "b": 3.192, "c": 10.964}, "sites": [["U", "4c", 0.081, 0.25, 0.1421], ["Tc", "4c", 0.4227, 0.25, 0.8981], ["C", "4c", 0.1624, 0.25, 0.7572], ["C", "4c", 0.2405, 0.25, 0.4926]], "relaxed_in": "r²SCAN", "starting_structure": "a calculated one from the Materials Project", "slab": {"atoms": 16, "thickness_A": 11.0, "surface_cell": {"a": 3.19, "b": 5.63, "gamma": 90.0}}}, "values": {"surface_energy_J_per_m2": 2.34, "work_function_eV": 4.14, "tensile_surface_stress_averaged_over_directions_N_per_m": -0.4, "outer_atoms_move_out_from_slab_middle_A": {"C": -0.27}, "moment_within_spheres_of_topmost_atoms_μB": {"U": 1.37}, "their_moment_within_spheres_in_the_crystal_μB": {"U": 0.92}}, "ground_state": {"method": "r²SCAN", "program": "dft", "energy_above_hull_meV_per_atom": 0, "magnetic_order": "ferromagnetic"}, "notes_on_the_results": {"notes": ["Those differ slightly, which adds to the error of any difference between the runs, and can by itself fail a check.", "The remaining notes are on the crystal's structure and ground state.", "The ground state's moments on uranium are the spins alone, without the orbital moments that spin–orbit coupling brings. The real moments on uranium, and their order, may be quite different, and in many such metals they vanish."]}, "run_times": {"this_property": ["The learned potential PET-OMat, first guess at the structure, which DFT may not use (16 atoms): 10 s on 4 vCPUs (AMD EPYC).", "The learned potential PET-OMat, screening and relaxations of candidate slabs, 3 runs (at most 96 atoms): from 41 s (1 face) to 3.1 min (14 faces) on 16 vCPUs (AMD EPYC), summing to 4.8 min.", "r²SCAN relaxation in a fixed cell, 3 runs (spin-polarised, cell with vacuum): from 56 s (16 atoms, 84 k-points, 7 steps) to 12 min (64 atoms, 24 k-points, 8 steps) on 16 vCPUs (Intel Xeon), summing to 16 min.", "r²SCAN single point, 5 runs (spin-polarised): from 49 s (16 atoms, 1,020 k-points) to 5.3 min (64 atoms, 45 k-points, cell with vacuum) on 16 vCPUs (Intel Xeon), summing to 12 min.", "r²SCAN single point (32 atoms, 85 k-points, spin-polarised, cell with vacuum): 9.2 min on 32 vCPUs (Intel Xeon).", "Together these used 14 vCPU-hours.", "These runs were for 3 cuts of its faces together."]}}